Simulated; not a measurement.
{"formula": "LiBaAuS2", "space_group": "P2/c", "property": "spin–orbit splittings at the band edges", "method": {"name": "r²SCAN with spin–orbit coupling", "program": "dft", "known_error": "In our tests on 11 semiconductors with no atom heavier than tellurium, r²SCAN's split-off energies were typically 5% under the measured ones (in Carrier and Wei, arXiv:cond-mat/0403409), while its gaps are usually too narrow, and its spin splittings have had only one test against measurement (Sakano et al., arXiv:1205.3005)."}, "notes": ["The bands, and so the gap, were made self-consistent with spin–orbit coupling, with no atom moved.", "The crystal has an inversion, which with time reversal keeps every level twofold, so no band's spins are split.", "Coordinates of k are in the reciprocal axes of the conventional cell.", "The remaining notes are on the crystal's structure and ground state.", "The gap in r²SCAN+rVV10 is typically 20 to 30% too narrow, by our tests."], "structure": {"cell": {"a": 6.864, "b": 4.965, "c": 7.292, "beta": 103.26}, "sites": [["Li", "2e", 0, 0.4773, 0.25], ["Ba", "2f", 0.5, 0.8039, 0.25], ["Au", "2a", 0, 0, 0], ["S", "4g", 0.2503, 0.3177, 0.0478]], "relaxed_in": "r²SCAN+rVV10", "starting_structure": "a calculated one from the Alexandria database"}, "values": {"r²SCAN_gap_without_the_coupling_eV": 2.05, "r²SCAN_gap_with_the_coupling_eV": 1.95, "valence_top_at": "zone-boundary point k = (0.5, 0, 0)", "conduction_bottom_at": "Γ", "valence_spin_splitting_meV": 0, "valence_spin_splitting_coefficient_α_eV_Å": 0, "conduction_spin_splitting_meV": 0, "conduction_spin_splitting_coefficient_α_eV_Å": 0}, "ground_state": {"method": "r²SCAN+rVV10", "program": "dft", "energy_above_hull_meV_per_atom": 35, "magnetic_order": "none"}, "notes_on_the_results": {"notes": ["Without the coupling, neither edge is a threefold level that lies clear of the other bands, so no split-off energy is given."]}, "run_times": {"this_property": ["r²SCAN single point, 2 runs (10 atoms): 9 s (40 k-points) and 19 s (150 k-points) on 4 vCPUs (Intel Xeon).", "r²SCAN single point with band energies (10 atoms, 40 k-points, bands at 102 k-points): 11 s on 16 vCPUs (Intel Xeon).", "r²SCAN single point with band energies (10 atoms, 40 k-points, bands at 32 k-points): 15 s on 4 vCPUs (Intel Xeon).", "r²SCAN+SOC single point with band energies (10 atoms, 40 k-points, with a search for the band edges over many further k-points): 8 s on 16 vCPUs (Intel Xeon).", "Together these used 7.9 vCPU-minutes."]}}